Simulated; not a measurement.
{"material": "Si₀.₅₆₂₅Ge₀.₃₄₃₇₅Sn₀.₀₉₃₇₅/Ge on Ge(001)", "family": "junctions of silicon, germanium and tin", "design": {"substrate": "Ge", "face": "001", "first": "Si0.5625Ge0.34375Sn0.09375", "second": "Ge"}, "junction": "Si₀.₅₆₂₅Ge₀.₃₄₃₇₅Sn₀.₀₉₃₇₅/Ge on Ge(001)", "substrate": "Ge", "face": "001", "method": "VASP. Each layer is strained to the substrate's lattice and relaxed in r²SCAN+rVV10. Its band edges are HSE06's, plus the shift that spin–orbit coupling gives the valence edge in r²SCAN. A superlattice of the two, relaxed in r²SCAN, lines them up. An alloy's conduction edge is the centre of its lowest unfolded valley. Its valence edge comes from the centre of its cell's three top levels, split again by the standard three-band formula, with its parents' calculated splitting under this strain and the cell's own strength of spin–orbit coupling.", "check_against_measurements": {"summary": "Against 19 measured junctions on (001), the barrier for holes missed by 0.10 eV on average, which passed narrowly. Most were measured by only one laboratory each, 17 have pure silicon as one side, and only three differ in tin, by up to 10%. The four barriers for electrons all join silicon to alloys with at most 35% germanium, so those in germanium-rich or tin alloys are unchecked, as are junctions of germanium with its tin alloys, the (110) face and the gaps.", "properties": {"barrier for holes": {"bar": "met", "least_change_taken_as_resolved": "0.2 eV"}, "barrier for electrons": {"bar": "missed, with only four measured junctions against the six needed, though those were 0.05 eV off on average", "least_change_taken_as_resolved": "0.2 eV"}}}, "limits": "The atoms are at rest and the interfaces abrupt. Each layer is taken as coherent and uniform, whether or not it could be grown so. This method's gaps are mostly too small, by up to about 0.3 eV in cubic III–V compounds, 0.5 in cubic II–VI ones and 0.9 in ZnO, so it can close a narrow gap that is really open. Against the centre of the top levels in cells of 256 atoms, in r²SCAN without spin–orbit coupling, an alloy's valence edge was mostly within 0.04 eV, but up to 0.12 too low in alloys of very unlike anions, whose highest, partly localised level lay up to 0.18 above it. The small cell also mixes the valleys, so the conduction edge can lie 0.3 eV above the cell's lowest level, and is then uncertain by about 0.1.", "definition": "A barrier is the step in energy that a carrier meets in passing from the first layer into the second, as the mean of the superlattice's two interfaces. For electrons it is the second layer's conduction edge less the first's, and for holes the first layer's valence edge less the second's.", "barriers_eV": {"HSE06": {"electrons": 0.264, "holes": -0.257}, "HSE06 with spin–orbit coupling": {"electrons": 0.264, "holes": -0.307}}, "alignment_as_calculated": "of type II, with electrons in the first layer and holes in the second, whose edges lie 0.45 eV apart", "first_layer": {"material": "Si0.5625Ge0.34375Sn0.09375", "cell": "one special quasirandom structure of 32 atoms", "unstrained_a_by_Vegards_law_A": 5.61, "mean_strain_in_plane_percent": 0.71, "strain_along_growth_axis_percent": -0.72, "mean_tensile_stress_in_plane_GPa": 1.4, "mean_bond_lengths_A": {"Ge–Ge": 2.465, "Ge–Sn": 2.589, "Si–Ge": 2.415, "Si–Si": 2.376, "Si–Sn": 2.553}, "band_gap_eV": {"HSE06": 0.805, "HSE06 with spin–orbit coupling": 0.759}, "HSE06_valleys_above_conduction_edge_eV": {"Δ": [0.21, 0.21, 0.0], "X": [0.28, 0.27, 0.09], "L": [0.49, 0.48, 0.47, 0.46], "Γ": [1.33]}, "splitting_of_top_two_valence_bands_from_its_parents_under_this_strain_eV": 0.069, "small_cells_own_highest_level_above_the_valence_edge_eV": 0.002, "structure_before_relaxing": {"cell_A": [[7.99, 0.0, 0.0], [0.0, 7.99, 0.0], [0.0, 0.0, 11.145]], "symbols": ["Si", "Ge", "Ge", "Ge", "Si", "Si", "Si", "Ge", "Si", "Si", "Ge", "Si", "Ge", "Ge", "Si", "Si", "Si", "Si", "Si", "Ge", "Sn", "Si", "Si", "Ge", "Sn", "Ge", "Ge", "Si", "Sn", "Si", "Si", "Si"], "positions_A": [[0.0, 0.0, 0.697], [1.998, 0.0, 2.09], [1.998, 1.998, 3.483], [0.0, 1.998, 4.876], [0.0, 0.0, 6.269], [1.998, 0.0, 7.662], [1.998, 1.998, 9.056], [0.0, 1.998, 10.449], [0.0, 3.995, 0.697], [1.998, 3.995, 2.09], [1.998, 5.993, 3.483], [0.0, 5.993, 4.876], [0.0, 3.995, 6.269], [1.998, 3.995, 7.662], [1.998, 5.993, 9.056], [0.0, 5.993, 10.449], [3.995, 0.0, 0.697], [5.993, 0.0, 2.09], [5.993, 1.998, 3.483], [3.995, 1.998, 4.876], [3.995, 0.0, 6.269], [5.993, 0.0, 7.662], [5.993, 1.998, 9.056], [3.995, 1.998, 10.449], [3.995, 3.995, 0.697], [5.993, 3.995, 2.09], [5.993, 5.993, 3.483], [3.995, 5.993, 4.876], [3.995, 3.995, 6.269], [5.993, 3.995, 7.662], [5.993, 5.993, 9.056], [3.995, 5.993, 10.449]]}, "structure_after_relaxing": {"cell_A": [[7.99, 0.0, 0.0], [0.0, 7.99, 0.0], [0.0, 0.0, 11.139]], "symbols": ["Si", "Ge", "Ge", "Ge", "Si", "Si", "Si", "Ge", "Si", "Si", "Ge", "Si", "Ge", "Ge", "Si", "Si", "Si", "Si", "Si", "Ge", "Sn", "Si", "Si", "Ge", "Sn", "Ge", "Ge", "Si", "Sn", "Si", "Si", "Si"], "positions_A": [[-0.032, -0.025, 0.676], [1.979, -0.016, 2.001], [1.935, 1.998, 3.419], [-0.034, 1.947, 4.912], [-0.002, -0.027, 6.312], [1.861, -0.008, 7.738], [1.948, 1.95, 9.065], [0.0, 1.994, 10.486], [0.02, 4.023, 0.68], [1.86, 4.011, 2.114], [1.933, 5.993, 3.476], [-0.011, 6.039, 4.935], [-0.032, 4.021, 6.297], [1.916, 4.006, 7.784], [1.952, 6.046, 9.115], [-0.004, 6.0, 10.488], [4.031, -0.025, 0.666], [6.016, 0.01, 2.029], [6.045, 1.947, 3.418], [4.022, 1.989, 4.69], [3.993, -0.021, 6.303], [6.128, -0.012, 7.74], [6.052, 1.98, 9.044], [4.004, 1.877, 10.336], [3.977, 4.015, 0.678], [6.129, 3.98, 2.135], [6.042, 6.045, 3.472], [3.99, 5.998, 4.716], [4.028, 4.013, 6.277], [6.083, 4.008, 7.789], [6.047, 6.014, 9.093], [4.008, 6.112, 10.348]]}}, "second_layer": {"material": "Ge", "cell": "four atoms", "unstrained_a_by_Vegards_law_A": 5.65, "mean_strain_in_plane_percent": 0.0, "strain_along_growth_axis_percent": 0.0, "mean_tensile_stress_in_plane_GPa": -0.0, "mean_bond_lengths_A": {"Ge–Ge": 2.447}, "band_gap_eV": {"HSE06": 0.812, "HSE06 with spin–orbit coupling": 0.716}, "HSE06_valleys_above_conduction_edge_eV": {"L": [-0.0, -0.0, 0.0, 0.0], "Γ": [0.09], "Δ": [0.24, 0.24, 0.24], "X": [0.44, 0.44, 0.44]}, "r2SCAN_splitting_of_top_two_valence_bands_eV": 0.0, "structure_before_relaxing": {"cell_A": [[3.995, 0.0, 0.0], [0.0, 3.995, 0.0], [0.0, 0.0, 5.65]], "symbols": ["Ge", "Ge", "Ge", "Ge"], "positions_A": [[0.0, 0.0, 0.706], [1.998, 0.0, 2.119], [1.998, 1.998, 3.531], [0.0, 1.998, 4.944]]}, "structure_after_relaxing": {"cell_A": [[3.995, 0.0, 0.0], [0.0, 3.995, 0.0], [0.0, 0.0, 5.65]], "symbols": ["Ge", "Ge", "Ge", "Ge"], "positions_A": [[0.0, 0.0, 0.706], [1.998, 0.0, 2.119], [1.998, 1.998, 3.531], [0.0, 1.998, 4.944]]}}, "superlattice_before_relaxing": {"cell_A": [[7.99, 0.0, 0.0], [0.0, 7.99, 0.0], [0.0, 0.0, 33.659]], "symbols": ["Si", "Ge", "Ge", "Ge", "Si", "Si", "Si", "Ge", "Si", "Si", "Ge", "Si", "Ge", "Ge", "Si", "Si", "Si", "Si", "Si", "Ge", "Sn", "Si", "Si", "Ge", "Sn", "Ge", "Ge", "Si", "Sn", "Si", "Si", "Si", "Si", "Ge", "Ge", "Ge", "Si", "Si", "Ge", "Si", "Si", "Si", "Si", "Ge", "Sn", "Ge", "Ge", "Si", "Ge", "Ge", "Ge", "Ge", "Ge", "Ge", "Ge", "Ge", "Ge", "Ge", "Ge", "Ge", "Ge", "Ge", "Ge", "Ge", "Ge", "Ge", "Ge", "Ge", "Ge", "Ge", "Ge", "Ge", "Ge", "Ge", "Ge", "Ge", "Ge", "Ge", "Ge", "Ge", "Ge", "Ge", "Ge", "Ge", "Ge", "Ge", "Ge", "Ge", "Ge", "Ge", "Ge", "Ge", "Ge", "Ge", "Ge", "Ge"], "positions_A": [[7.959, 7.965, 0.676], [1.979, 7.974, 2.001], [1.935, 1.998, 3.419], [7.956, 1.947, 4.912], [7.988, 7.963, 6.312], [1.861, 7.983, 7.738], [1.948, 1.95, 9.065], [0.0, 1.994, 10.486], [0.02, 4.023, 0.68], [1.86, 4.011, 2.114], [1.933, 5.993, 3.476], [7.98, 6.039, 4.935], [7.959, 4.021, 6.297], [1.916, 4.006, 7.784], [1.952, 6.046, 9.115], [7.986, 6.0, 10.488], [4.031, 7.966, 0.666], [6.016, 0.01, 2.029], [6.045, 1.947, 3.418], [4.022, 1.989, 4.69], [3.993, 7.97, 6.303], [6.128, 7.979, 7.74], [6.052, 1.98, 9.044], [4.004, 1.877, 10.336], [3.977, 4.015, 0.678], [6.129, 3.98, 2.135], [6.042, 6.045, 3.472], [3.99, 5.998, 4.716], [4.028, 4.013, 6.277], [6.083, 4.008, 7.789], [6.047, 6.014, 9.093], [4.008, 6.112, 10.348], [7.959, 7.965, 11.815], [1.979, 7.974, 13.14], [1.935, 1.998, 14.558], [7.956, 1.947, 16.051], [0.02, 4.023, 11.819], [1.86, 4.011, 13.253], [1.933, 5.993, 14.615], [7.98, 6.039, 16.074], [4.031, 7.966, 11.805], [6.016, 0.01, 13.168], [6.045, 1.947, 14.557], [4.022, 1.989, 15.829], [3.977, 4.015, 11.817], [6.129, 3.98, 13.274], [6.042, 6.045, 14.611], [3.99, 5.998, 15.855], [7.99, 7.99, 17.415], [1.998, 7.99, 18.828], [1.998, 1.998, 20.24], [7.99, 1.998, 21.653], [7.99, 7.99, 23.065], [1.998, 7.99, 24.478], [1.998, 1.998, 25.89], [7.99, 1.998, 27.303], [7.99, 7.99, 28.715], [1.998, 7.99, 30.128], [1.998, 1.998, 31.54], [7.99, 1.998, 32.953], [7.99, 3.995, 17.415], [1.998, 3.995, 18.828], [1.998, 5.993, 20.24], [7.99, 5.993, 21.653], [7.99, 3.995, 23.065], [1.998, 3.995, 24.478], [1.998, 5.993, 25.89], [7.99, 5.993, 27.303], [7.99, 3.995, 28.715], [1.998, 3.995, 30.128], [1.998, 5.993, 31.54], [7.99, 5.993, 32.953], [3.995, 7.99, 17.415], [5.993, 7.99, 18.828], [5.993, 1.998, 20.24], [3.995, 1.998, 21.653], [3.995, 7.99, 23.065], [5.993, 7.99, 24.478], [5.993, 1.998, 25.89], [3.995, 1.998, 27.303], [3.995, 7.99, 28.715], [5.993, 7.99, 30.128], [5.993, 1.998, 31.54], [3.995, 1.998, 32.953], [3.995, 3.995, 17.415], [5.993, 3.995, 18.828], [5.993, 5.993, 20.24], [3.995, 5.993, 21.653], [3.995, 3.995, 23.065], [5.993, 3.995, 24.478], [5.993, 5.993, 25.89], [3.995, 5.993, 27.303], [3.995, 3.995, 28.715], [5.993, 3.995, 30.128], [5.993, 5.993, 31.54], [3.995, 5.993, 32.953]]}, "superlattice_after_relaxing": {"cell_A": [[7.99, 0.0, 0.0], [0.0, 7.99, 0.0], [0.0, 0.0, 33.659]], "symbols": ["Si", "Ge", "Ge", "Ge", "Si", "Si", "Si", "Ge", "Si", "Si", "Ge", "Si", "Ge", "Ge", "Si", "Si", "Si", "Si", "Si", "Ge", "Sn", "Si", "Si", "Ge", "Sn", "Ge", "Ge", "Si", "Sn", "Si", "Si", "Si", "Si", "Ge", "Ge", "Ge", "Si", "Si", "Ge", "Si", "Si", "Si", "Si", "Ge", "Sn", "Ge", "Ge", "Si", "Ge", "Ge", "Ge", "Ge", "Ge", "Ge", "Ge", "Ge", "Ge", "Ge", "Ge", "Ge", "Ge", "Ge", "Ge", "Ge", "Ge", "Ge", "Ge", "Ge", "Ge", "Ge", "Ge", "Ge", "Ge", "Ge", "Ge", "Ge", "Ge", "Ge", "Ge", "Ge", "Ge", "Ge", "Ge", "Ge", "Ge", "Ge", "Ge", "Ge", "Ge", "Ge", "Ge", "Ge", "Ge", "Ge", "Ge", "Ge"], "positions_A": [[7.963, 7.992, 0.679], [1.97, 7.984, 2.031], [1.928, 2.001, 3.459], [7.954, 1.944, 4.952], [7.987, 7.96, 6.343], [1.856, 7.98, 7.765], [1.938, 1.948, 9.089], [-0.002, 1.992, 10.529], [0.02, 3.999, 0.691], [1.847, 4.007, 2.145], [1.926, 5.995, 3.5], [7.979, 6.042, 4.963], [7.956, 4.024, 6.324], [1.911, 4.008, 7.809], [1.942, 6.047, 9.142], [7.984, 6.0, 10.531], [4.028, 7.993, 0.717], [6.025, 0.023, 2.05], [6.054, 1.946, 3.453], [4.024, 1.989, 4.718], [3.992, 7.967, 6.33], [6.13, 7.977, 7.768], [6.057, 1.979, 9.069], [4.002, 1.872, 10.341], [3.977, 3.998, 0.743], [6.142, 3.976, 2.167], [6.051, 6.051, 3.491], [3.993, 6.0, 4.733], [4.03, 4.017, 6.303], [6.086, 4.011, 7.818], [6.053, 6.015, 9.121], [4.006, 6.116, 10.353], [7.958, 7.962, 11.869], [2.007, 7.97, 13.166], [1.977, 1.998, 14.574], [7.958, 1.959, 15.981], [0.017, 4.024, 11.871], [1.889, 4.011, 13.274], [1.979, 5.988, 14.642], [7.985, 6.02, 16.015], [4.032, 7.963, 11.808], [5.986, 0.006, 13.198], [6.006, 1.949, 14.575], [4.02, 1.995, 15.944], [3.973, 4.016, 11.805], [6.093, 3.981, 13.293], [6.002, 6.038, 14.642], [3.992, 5.991, 15.984], [7.989, 7.963, 17.409], [2.008, 7.987, 18.796], [2.0, 2.003, 20.194], [7.989, 1.997, 21.609], [7.992, 7.992, 23.032], [1.997, 7.992, 24.453], [2.001, 2.003, 25.867], [7.992, 2.013, 27.276], [7.99, 7.991, 28.656], [1.972, 7.99, 30.086], [1.984, 1.97, 31.529], [7.994, 1.998, 32.982], [7.976, 4.013, 17.35], [1.995, 3.994, 18.763], [2.001, 5.984, 20.199], [7.992, 5.991, 21.618], [7.99, 3.993, 23.031], [2.0, 3.993, 24.446], [2.001, 5.988, 25.864], [7.991, 5.98, 27.274], [7.996, 3.997, 28.719], [2.005, 3.998, 30.146], [1.984, 6.024, 31.537], [7.985, 5.997, 32.981], [3.991, 7.967, 17.356], [5.978, 7.979, 18.795], [5.987, 1.997, 20.195], [3.993, 2.0, 21.615], [3.993, 7.992, 23.034], [5.993, 7.992, 24.452], [5.991, 2.004, 25.867], [3.995, 2.0, 27.289], [3.998, 7.991, 28.706], [6.022, 7.993, 30.093], [6.012, 1.982, 31.529], [3.999, 1.887, 32.911], [4.005, 4.014, 17.354], [5.991, 4.002, 18.787], [5.987, 5.989, 20.214], [3.99, 5.988, 21.625], [3.994, 3.992, 23.033], [5.99, 3.994, 24.445], [5.991, 5.987, 25.864], [3.996, 5.993, 27.287], [3.993, 3.997, 28.71], [5.989, 3.995, 30.13], [6.012, 6.011, 31.522], [4.006, 6.108, 32.911]]}, "run_times": ["r²SCAN+rVV10 relaxation of a strained layer in VASP, 2 runs (4 to 32 atoms): 76 to 1,393 s each on 16 vCPUs (AMD EPYC, Intel Xeon).", "r²SCAN and HSE06 levels of a strained layer in VASP, 2 runs (4 to 32 atoms): 237 to 1,871 s each on 16 vCPUs (AMD EPYC, Intel Xeon).", "r²SCAN levels of a strained layer, without and with spin–orbit coupling, in VASP, 2 runs (4 to 32 atoms): 44 to 491 s each on 16 vCPUs (AMD EPYC, Intel Xeon).", "r²SCAN relaxation of the superlattice in VASP (96 atoms): 1,788 s on 60 vCPUs (AMD EPYC)."]}